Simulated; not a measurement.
{"material": "LaRu₂ on AlSb(110)", "family": "metallic compounds on III–V and II–VI semiconductors", "design": {"semiconductor": "AlSb", "face": "(110)", "contact": "LaRu2"}, "name": "LaRu₂ on AlSb(110)", "semiconductor": "AlSb", "semiconductor_face": "(110)", "contact": "LaRu2", "contact_structure": "relaxed from COD 1523459", "contact_space_group": "Fd-3m", "spin": "none, so any magnetic order is left out", "terminating_element": null, "segregated_element": null, "method": "Periodic cells of alternating semiconductor and contact, each with two interfaces and its own orientation of the contact, which takes the strain. The learned potential PET-MAD chose each cell's endings and arrangement. Our DFT code then relaxed all but the semiconductor's middle in r²SCAN (PAW, 480 eV). A barrier joins r²SCAN's Fermi level to the bulk's HSE06 band edges through the electrostatic potential in that middle, with spin–orbit coupling in the valence edge. It and the interface energy are means of the cell's two interfaces. The interface energy is against the bulk semiconductor and the strained contact, whose strain energy is the learned potential's, at the chemical potentials given, which are in the middle of any range that is left free, and against the pure element for any added atoms. That with no reservoir has each cell at the potentials that favour it least, of those that the two crystals allow. A relaxation has settled once its forces are under 0.12 eV/Å and the next step promises under 0.03 eV, or once they are under 0.35 eV/Å and two steps have gained under 0.03 eV.", "check_against_measurements": {"summary": "This method failed its comparison with measurements on such contacts. Against 47 published barriers of cleanly laid contacts on III–V crystals, nearly all pure metals and two on an antimony-covered face, it was 0.30 eV off (root mean square), and 0.19 eV too low on average. The difference between two contacts on one crystal was 0.22 eV off, which is worse than the 0.17 eV of predicting none, though the difference between two semiconductors under one metal did beat that. These compounds, the ordered alloys and interface energies are unchecked. So these values are this method's, and aren't known to be a real contact's.", "properties": {}}, "notes": ["every interface is clean and at 0 K; the search lets the outer 3 to 4 Å of each crystal mix, which for a reactive metal can take up most or all of the contact, as that may be only 11 Å thick", "the search is short and can miss the lowest arrangement, and the barriers have no image lowering or band bending", "the k-mesh is shifted to leave out the zone's centre, so states at a band's very edge aren't sampled; a negative barrier means that the Fermi level lies in the band, and its size is rough", "VASP supplied the band edges' small steps from the k-mesh to the true extrema, and the spin–orbit shift"], "caution": "Some of these results are doubtful; see the notes after them.", "electron_barrier_eV": 0.81, "hole_barrier_eV": 0.76, "hse06_band_gap_eV": 1.57, "interface_energy_J_per_m2": -0.53, "interface_energy_with_no_reservoir_J_per_m2": -0.31, "values_are": "means over the cells", "cells_without_a_result": 0, "barrier_standard_error_eV": 0.14, "barrier_standard_error_is": "from the 0.14 eV by which such a contact's cells usually scatter", "chemical_potentials_against_the_elements_eV": {"Al": -0.27, "Sb": -0.27, "La": -0.15, "Ru": -0.08}, "cells": [{"contact_face": "(110)", "contact_strains_percent": [-1.4, -1.4], "area_angstrom2": 81.0, "formula": "Al37La23Ru35Sb42", "electron_barrier_eV": 0.81, "hole_barrier_eV": 0.76, "interface_energy_J_per_m2": -0.53, "rough_electron_barriers_at_the_semiconductors_upper_and_lower_faces_from_the_field_in_its_middle_eV": [0.73, 0.88], "k_mesh": [4, 4, 1], "largest_force_eV_per_angstrom": 0.114, "relaxation_settled": true, "thickest_mixed_layer_angstrom": 2.7, "contact_atoms": 58, "contact_atoms_over_3.6_angstrom_from_the_semiconductors": 31, "structure_from_the_learned_potential": {"lattice_angstrom": [[4.37, 6.18, 0.0], [-8.74, 6.18, 0.0], [-3.202, 1.152, 43.391]], "species": ["Ru", "Ru", "La", "La", "La", "Ru", "Ru", "La", "Ru", "Ru", "Ru", "Ru", "La", "Ru", "Al", "Ru", "La", "La", "Ru", "Sb", "Sb", "La", "Sb", "La", "Sb", "Al", "Sb", "Al", "Al", "Sb", "Al", "Sb", "Sb", "Sb", "Al", "Al", "Sb", "Al", "Al", "Al", "Sb", "Sb", "Al", "Al", "Al", "Sb", "Sb", "Sb", "Al", "Al", "Al", "Sb", "Sb", "Sb", "Al", "Al", "Al", "Sb", "Sb", "Sb", "Al", "Al", "Al", "Sb", "Sb", "Sb", "Al", "Al", "Al", "Sb", "Sb", "Sb", "Al", "Al", "Al", "Sb", "Sb", "Sb", "Sb", "Sb", "Al", "Al", "Al", "Sb", "Al", "Al", "Sb", "Al", "Sb", "Sb", "Sb", "Sb", "Al", "Al", "Sb", "Al", "La", "La", "Sb", "Sb", "Sb", "La", "La", "La", "La", "Ru", "Ru", "Ru", "Ru", "Ru", "Ru", "Ru", "Ru", "Ru", "Ru", "Ru", "Ru", "La", "La", "La", "La", "Ru", "Ru", "Ru", "Ru", "La", "La", "La", "La", "Ru", "Ru", "Ru", "Ru", "Ru", "Ru", "Ru", "Ru"], "cartesian_positions_angstrom": [[-3.643, 4.461, -19.201], [-1.389, 2.953, -19.027], [-0.883, 6.213, -18.901], [-5.172, 9.214, -18.733], [2.431, 6.158, -18.778], [-5.866, 6.071, -18.808], [0.756, 1.378, -18.61], [-1.799, 9.412, -18.228], [-3.811, 6.768, -17.636], [0.831, 3.59, -17.527], [-3.749, 11.558, -17.282], [0.841, 8.149, -17.348], [-2.39, 4.288, -16.677], [2.752, 4.331, -16.082], [0.678, 5.84, -16.065], [-3.973, 8.64, -15.992], [-6.405, 7.348, -15.847], [-1.057, 1.464, -15.725], [-1.548, 7.052, -15.751], [-3.799, 6.207, -14.604], [-3.618, 10.964, -14.587], [-0.824, 8.926, -14.477], [-0.896, 4.939, -13.959], [2.174, 4.392, -13.422], [2.095, 7.69, -12.35], [-8.636, 6.209, -12.148], [-6.518, 7.71, -12.024], [-4.22, 6.4, -11.922], [-0.201, 6.302, -11.752], [-2.174, 8.015, -11.715], [-2.188, 2.959, -9.99], [-4.278, 4.644, -9.892], [-4.426, 10.862, -9.889], [-0.01, 4.518, -9.796], [-6.538, 9.199, -9.796], [-2.171, 9.46, -9.597], [2.157, 7.735, -7.698], [-4.313, 6.163, -7.663], [4.329, 6.199, -7.652], [0.0, 6.155, -7.646], [-6.534, 7.673, -7.629], [-2.162, 7.734, -7.591], [-2.185, 9.27, -5.463], [-6.555, 9.27, -5.463], [-2.185, 3.09, -5.463], [-4.37, 4.635, -5.463], [-4.37, 10.816, -5.463], [0.0, 4.635, -5.463], [-4.37, 6.18, -3.278], [-4.37, 12.361, -3.278], [0.0, 6.18, -3.278], [-2.185, 7.725, -3.278], [-6.555, 7.725, -3.278], [2.185, 7.725, -3.278], [-2.185, 9.27, -1.092], [-6.555, 9.27, -1.092], [-2.185, 3.09, -1.092], [-4.37, 4.635, -1.092], [-4.37, 10.816, -1.092], [0.0, 4.635, -1.092], [-4.37, 6.18, 1.092], [-8.74, 6.18, 1.092], [0.0, 6.18, 1.092], [-2.185, 7.725, 1.092], [-6.555, 7.725, 1.092], [2.185, 7.725, 1.092], [-2.185, 9.27, 3.278], [-6.555, 9.27, 3.278], [-2.185, 3.09, 3.278], [-4.37, 4.635, 3.278], [-4.37, 10.816, 3.278], [0.0, 4.635, 3.278], [-4.37, 6.18, 5.463], [-8.74, 6.18, 5.463], [0.0, 6.18, 5.463], [-2.185, 7.725, 5.463], [-6.555, 7.725, 5.463], [2.185, 7.725, 5.463], [-4.382, 10.739, 7.581], [-0.006, 4.603, 7.591], [2.149, 3.055, 7.648], [-2.194, 3.081, 7.658], [-2.141, 9.262, 7.669], [-4.348, 4.665, 7.7], [4.283, 6.095, 9.701], [0.02, 6.135, 9.732], [-6.609, 7.654, 9.834], [-4.35, 6.221, 9.886], [-2.114, 7.718, 9.907], [-2.26, 1.61, 9.922], [0.091, 4.564, 11.842], [-4.248, 10.748, 11.923], [-6.396, 9.298, 11.971], [-2.002, 9.39, 12.028], [-4.466, 5.084, 12.302], [-2.486, 3.31, 12.324], [-0.277, 1.386, 12.576], [-1.629, 6.223, 13.894], [-6.601, 8.304, 14.534], [1.782, 6.215, 14.728], [-2.422, 9.236, 14.745], [-4.978, 5.9, 15.97], [-4.12, 11.649, 16.01], [-0.601, 2.895, 16.164], [0.491, 8.8, 16.191], [-4.588, 8.672, 16.29], [-0.233, 5.685, 16.476], [1.992, 4.077, 16.444], [-2.314, 7.135, 16.473], [2.06, 6.519, 17.562], [-2.304, 9.525, 17.611], [-2.36, 4.951, 17.75], [-6.713, 8.047, 17.77], [-6.655, 5.696, 18.783], [-0.192, 1.145, 18.846], [-2.228, 2.632, 19.046], [-4.546, 4.266, 18.893], [-5.008, 10.472, 19.039], [-0.565, 7.39, 19.134], [0.449, 4.232, 19.199], [-3.932, 7.333, 19.044], [-2.3, 4.967, 20.394], [-6.661, 8.116, 20.308], [2.017, 6.575, 20.424], [-2.325, 9.602, 20.335], [-4.006, 11.999, 21.717], [0.46, 8.962, 21.843], [-0.663, 2.693, 21.896], [-5.089, 5.84, 21.648], [-2.28, 7.255, 21.794], [2.127, 4.219, 21.963], [-0.168, 5.833, 21.85], [-4.574, 8.94, 21.815], [-2.411, 9.592, 23.053], [1.984, 6.434, 23.214], [-2.387, 5.046, 23.275], [-6.7, 8.138, 23.272]]}, "structure_relaxed_in_r2scan": {"lattice_angstrom": [[4.37, 6.18, 0.0], [-8.74, 6.18, 0.0], [-3.128, 1.254, 43.544]], "species": ["Ru", "Ru", "La", "La", "La", "Ru", "Ru", "La", "Ru", "Ru", "Ru", "Ru", "La", "Ru", "Al", "Ru", "La", "La", "Ru", "Sb", "Sb", "La", "Sb", "La", "Sb", "Al", "Sb", "Al", "Al", "Sb", "Al", "Sb", "Sb", "Sb", "Al", "Al", "Sb", "Al", "Al", "Al", "Sb", "Sb", "Al", "Al", "Al", "Sb", "Sb", "Sb", "Al", "Al", "Al", "Sb", "Sb", "Sb", "Al", "Al", "Al", "Sb", "Sb", "Sb", "Al", "Al", "Al", "Sb", "Sb", "Sb", "Al", "Al", "Al", "Sb", "Sb", "Sb", "Al", "Al", "Al", "Sb", "Sb", "Sb", "Sb", "Sb", "Al", "Al", "Al", "Sb", "Al", "Al", "Sb", "Al", "Sb", "Sb", "Sb", "Sb", "Al", "Al", "Sb", "Al", "La", "La", "Sb", "Sb", "Sb", "La", "La", "La", "La", "Ru", "Ru", "Ru", "Ru", "Ru", "Ru", "Ru", "Ru", "Ru", "Ru", "Ru", "Ru", "La", "La", "La", "La", "Ru", "Ru", "Ru", "Ru", "La", "La", "La", "La", "Ru", "Ru", "Ru", "Ru", "Ru", "Ru", "Ru", "Ru"], "cartesian_positions_angstrom": [[-3.714, 4.402, -19.295], [-1.351, 2.77, -19.18], [-0.884, 6.012, -19.036], [-5.244, 9.095, -18.738], [2.426, 5.978, -18.844], [-5.872, 5.992, -18.768], [0.703, 1.307, -18.65], [-1.83, 9.31, -18.35], [-3.778, 6.745, -17.759], [0.78, 3.504, -17.474], [-3.71, 11.612, -17.253], [0.849, 8.053, -17.459], [-2.46, 4.219, -16.78], [2.753, 4.32, -16.113], [0.621, 5.777, -16.16], [-3.964, 8.585, -15.917], [-6.306, 7.357, -15.83], [-1.033, 1.42, -15.812], [-1.6, 6.952, -15.838], [-3.77, 6.047, -14.538], [-3.638, 10.916, -14.595], [-0.839, 8.884, -14.578], [-1.004, 4.895, -13.969], [2.09, 4.419, -13.451], [2.086, 7.662, -12.318], [-8.654, 6.169, -12.122], [-6.546, 7.71, -12.07], [-4.208, 6.439, -11.916], [-0.228, 6.294, -11.767], [-2.161, 8.065, -11.772], [-2.205, 2.96, -9.994], [-4.27, 4.692, -9.867], [-4.422, 10.846, -9.863], [-0.022, 4.528, -9.798], [-6.554, 9.197, -9.831], [-2.144, 9.461, -9.627], [2.15, 7.735, -7.692], [-4.316, 6.188, -7.651], [4.326, 6.196, -7.659], [-0.006, 6.153, -7.651], [-6.546, 7.687, -7.637], [-2.156, 7.749, -7.599], [-2.185, 9.27, -5.463], [-6.555, 9.27, -5.463], [-2.185, 3.09, -5.463], [-4.37, 4.635, -5.463], [-4.37, 10.816, -5.463], [0.0, 4.635, -5.463], [-4.37, 6.18, -3.278], [-4.37, 12.361, -3.278], [0.0, 6.18, -3.278], [-2.185, 7.725, -3.278], [-6.555, 7.725, -3.278], [2.185, 7.725, -3.278], [-2.185, 9.27, -1.092], [-6.555, 9.27, -1.092], [-2.185, 3.09, -1.092], [-4.37, 4.635, -1.092], [-4.37, 10.816, -1.092], [0.0, 4.635, -1.092], [-4.37, 6.18, 1.092], [-8.74, 6.18, 1.092], [0.0, 6.18, 1.092], [-2.185, 7.725, 1.092], [-6.555, 7.725, 1.092], [2.185, 7.725, 1.092], [-2.185, 9.27, 3.278], [-6.555, 9.27, 3.278], [-2.185, 3.09, 3.278], [-4.37, 4.635, 3.278], [-4.37, 10.816, 3.278], [0.0, 4.635, 3.278], [-4.37, 6.18, 5.463], [-8.74, 6.18, 5.463], [0.0, 6.18, 5.463], [-2.185, 7.725, 5.463], [-6.555, 7.725, 5.463], [2.185, 7.725, 5.463], [-4.381, 10.747, 7.582], [-0.005, 4.612, 7.588], [2.15, 3.056, 7.665], [-2.193, 3.09, 7.66], [-2.144, 9.257, 7.679], [-4.356, 4.669, 7.69], [4.316, 6.102, 9.714], [0.032, 6.136, 9.746], [-6.587, 7.683, 9.86], [-4.347, 6.205, 9.907], [-2.12, 7.721, 9.891], [-2.23, 1.598, 9.893], [0.064, 4.556, 11.835], [-4.242, 10.744, 11.934], [-6.408, 9.319, 12.019], [-1.997, 9.364, 12.046], [-4.436, 5.046, 12.302], [-2.475, 3.272, 12.222], [-0.25, 1.366, 12.643], [-1.572, 6.136, 14.046], [-6.582, 8.224, 14.591], [1.812, 6.209, 14.817], [-2.393, 9.243, 14.769], [-4.939, 5.786, 16.058], [-4.038, 11.713, 16.104], [-0.587, 2.776, 16.294], [0.454, 8.73, 16.358], [-4.532, 8.704, 16.285], [-0.204, 5.615, 16.547], [2.016, 4.069, 16.419], [-2.344, 7.185, 16.52], [2.184, 6.586, 17.563], [-2.29, 9.607, 17.676], [-2.323, 4.958, 17.66], [-6.689, 7.972, 17.667], [-6.656, 5.755, 18.814], [-0.144, 1.163, 19.006], [-2.257, 2.661, 19.18], [-4.435, 4.215, 19.036], [-5.022, 10.457, 19.083], [-0.592, 7.318, 19.213], [0.446, 4.211, 19.27], [-3.963, 7.296, 19.081], [-2.347, 4.957, 20.483], [-6.681, 8.112, 20.395], [2.128, 6.6, 20.528], [-2.318, 9.669, 20.346], [-3.979, 11.993, 21.847], [0.416, 8.828, 21.893], [-0.629, 2.712, 22.031], [-5.091, 5.823, 21.716], [-2.31, 7.281, 21.858], [2.166, 4.228, 22.043], [-0.114, 5.771, 22.016], [-4.471, 8.965, 21.865], [-2.355, 9.564, 23.218], [2.042, 6.422, 23.331], [-2.336, 5.016, 23.259], [-6.609, 8.24, 23.322]]}}], "notes_on_the_results": {"notes": ["in cell 1 the two interfaces together are rich in the semiconductor's anions, as the search could choose among a face's endings and add atoms; a real contact with fewer to draw on could have another barrier", "in its cell the two crystals have mixed, so the interface isn't abrupt: the barrier there is that of the mixed layer found, and not of the contact's own crystal and face, and the interface energy includes the heat of that reaction, as far as this thin cell and short search let it go", "the search could add or remove atoms at the chemical potentials given, as if from a reservoir, and the interface energy includes what that gained; had the two crystals been their only source, with pure elements left over, the same cells would give −0.31 J/m², or less if those elements reacted in turn", "the learned potential has this contact's own cell up to 5% from r²SCAN's, so its choice of cells, and the strain energy that the interface energy rests on, are less sure"]}, "run_times": ["structure search with the learned potential PET-MAD (137 atoms): 944 s on 16 vCPUs (AMD EPYC).", "r²SCAN relaxation in our DFT code (137 atoms): 505 s on 16 vCPUs (AMD EPYC).", "r²SCAN single point in our DFT code (137 atoms): 342 s on 60 vCPUs (AMD EPYC)."]}